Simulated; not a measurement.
{"formula": "CaTaNbO6", "space_group": "P-31c", "property": "Seebeck coefficient against doping and temperature", "of": {"carriers": "electrons"}, "method": {"name": "Boltzmann equation at a constant relaxation time, on r²SCAN's bands with spin–orbit coupling", "program": "The DFT code and BoltzTraP2 26.3.1", "known_error": "In our only tests with gaps over 1 eV in r²SCAN, on three oxides and TiCoSb, whose gaps reach 2.2 eV, it fell short of all 14 measured coefficients, typically by a third. Our checks add no k-points between the lines that a note describes, so a value can occasionally be off by several times what they show, above all where many bands cross near an edge, as in a supercell."}, "notes": ["Each mass is that of one parabolic band with as many electrons and the same conductivity or Seebeck coefficient.", "The values without an axis are for grains of all orientations side by side.", "While one sign of carrier conducts, the coefficient depends on how the relaxation time changes with energy, and not on its length. The second set of values has scattering in proportion to the density of states, which in doped crystals missed measurements by more, nearly always falling short, and sometimes had the wrong sign.", "Doping only moves the Fermi level in the static crystal's bands, which is crude at 10²¹ per cm³. Phonon drag and polarons are left out, and whether the crystal can be so doped or so heated isn't calculated.", "The remaining notes are on the crystal's structure and ground state.", "In a wide-gap oxide of Ti, V, Nb, Ta, Mo or W, the gap in r²SCAN is typically 0 to 15% below the measured edge of absorption, by our tests."], "caution": "Some of these results are doubtful; see the notes after them.", "values": {"net_doping_per_cm3": [1e+18, 1e+19, 1e+20, 1e+21], "seebeck_coefficient_microvolt_per_K": {"300 K": [-740, -542, -345, -156], "600 K": [-842, -644, -446, -252], "900 K": [-898, -699, -501, -305]}, "seebeck_coefficient_with_scattering_by_density_of_states_microvolt_per_K": {"300 K": [-678, -480, -282, -93], "600 K": [-801, -602, -405, -215], "900 K": [-879, -680, -482, -290]}, "seebeck_coefficient_by_axis_microvolt_per_K": {"a": {"300 K": [-740, -542, -345, -157], "600 K": [-849, -650, -453, -260], "900 K": [-907, -708, -510, -315]}, "c": {"300 K": [-739, -541, -344, -154], "600 K": [-816, -618, -419, -222], "900 K": [-852, -654, -455, -257]}}, "conductivity_over_relaxation_time_1e18_per_ohm_m_s": {"300 K": [0.0045, 0.044, 0.43, 3.5], "600 K": [0.002, 0.02, 0.2, 1.8], "900 K": [0.0014, 0.014, 0.14, 1.4]}, "conductivity_over_relaxation_time_by_axis_1e18_per_ohm_m_s": {"a": {"300 K": [0.0052, 0.052, 0.51, 4.1], "600 K": [0.0024, 0.024, 0.23, 2.2], "900 K": [0.0018, 0.018, 0.18, 1.7]}, "c": {"300 K": [0.0029, 0.029, 0.29, 2.3], "600 K": [0.0012, 0.012, 0.12, 1.1], "900 K": [0.00072, 0.0072, 0.072, 0.67]}}, "fermi_level_above_the_conduction_band_bottom_eV": {"300 K": [-0.17, -0.11, -0.05, 0.02], "600 K": [-0.41, -0.29, -0.17, -0.05], "900 K": [-0.67, -0.49, -0.31, -0.13]}, "conductivity_mass_in_electron_masses": {"300 K": [6.3, 6.3, 6.5, 8.1], "600 K": [14, 14, 14, 16], "900 K": [20, 20, 20, 21]}, "seebeck_mass_in_electron_masses": {"300 K": [6.8, 6.8, 6.7, 6.5], "600 K": [7.4, 7.4, 7.4, 7.5], "900 K": [7.6, 7.6, 7.6, 7.6]}, "highest_power_factor_over_relaxation_time_1e10_W_per_m_K2_s": {"300 K": 8.9, "600 K": 11, "900 K": 13}, "doping_at_that_power_factor_per_cm3": {"300 K": 7e+20, "600 K": 1e+21, "900 K": 1e+21}, "seebeck_coefficient_at_that_power_factor_microvolt_per_K": {"300 K": -189, "600 K": -252, "900 K": -305}, "gap_of_these_bands_eV": 4.31}, "structure": {"cell": {"a": 5.276, "c": 9.912}, "sites": [["Ca", "2b", 0, 0, 0], ["Ta", "2c", "1/3", "2/3", 0.25], ["Nb", "2d", "2/3", "1/3", 0.25], ["O", "12i", 0.0004, 0.3699, 0.1415]], "relaxed_in": "r²SCAN", "starting_structure": "a calculated one from the Alexandria database"}, "ground_state": {"method": "r²SCAN", "program": "dft", "energy_above_hull_meV_per_atom": 47, "magnetic_order": "none"}, "notes_on_the_results": {"notes": ["The electrons are so heavy that they may hop rather than move in bands, which the calculation assumes.", "The bands have a gap of 4.31 eV, against a gap of 4.31 eV without spin–orbit coupling.", "Within 0.3 eV of their bottom, the conduction bands have minima at M (3 valleys), at Γ (one valley), at A (one valley, 0.04 eV higher), at L (3 valleys, shared by 2 bands, 0.14 eV higher) and further off at other points. Valleys with a barrier of under 15 meV between them count as one. Where two bands cross, the interpolation can make the crossing look like a valley.", "The sums count the calculated bands' states within 1.2 eV of the band edges, with BoltzTraP2's limit on the Fermi function's argument (fd._FD_XMAX) set to 60. For the second set, our script finds the mean squared velocity at each energy in bins of 0.005 meV, on up to eight randomly shifted k-meshes.", "BoltzTraP2 interpolated the bands from 191 k-points that symmetry leaves distinct, and misses further points near the edges by about 2 meV. The crystal's lattice planes lie up to 9.9 Å apart, so each k-point near a band edge was put on a line of 16 across the zone, at right angles to those planes. As a check, the sums were repeated with lines of half as many, and with a Fourier series that is smoother from one line to the next, each time with other random shifts. That changes the given tables of Seebeck coefficients and conductivities by 5% or less, with a coefficient's size taken as at least 86 μV/K and at most 500.", "The highest power factor is sought among the dopings of 10¹⁷ to 10²¹ per cm³ that give the coefficient the carriers' own sign, and leave the Fermi level within 0.5 eV of the gap. At 600 and 900 K it is still rising at one of those limits."]}, "run_times": {"this_property": ["r²SCAN+SOC single point with band energies, 2 runs (18 atoms, 48 k-points): 31 s (bands at 28 k-points) and 42 s (bands at 55 k-points) on 16 vCPUs (Intel Xeon).", "r²SCAN+SOC single point with band energies (18 atoms, 48 k-points, bands at 146 k-points): 94 s on 16 vCPUs (Intel Xeon).", "BoltzTraP2, band interpolation and Boltzmann transport, 3 runs (18 atoms, 21 bands): from 25 s (191 irreducible k-points) to 28 s (99 irreducible k-points) on 4 vCPUs (AMD EPYC), summing to 80 s.", "BoltzTraP2, band interpolation and search for valleys (18 atoms, 21 bands, 51 irreducible k-points): 2 s on 4 vCPUs (Intel Xeon).", "Together these used 50 vCPU-minutes."]}}